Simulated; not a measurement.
{"formula": "CoRuS4", "space_group": "P2_1/c", "property": "orbital make-up of the electronic states", "method": {"name": "r²SCAN, with Löwdin's projections of the states", "program": "our DFT code", "known_error": "In our tests on 61 crystals, our DFT code and VASP agreed within 0.05 eV on a centre and 1 point on a share nine times in ten, but another choice of orbitals often changes a share by 10 to 60% of itself, and typically moves a centre by 0.1 eV, or by 0.3 for an early metal's d and 0.7 for a metal's p."}, "notes": ["Our DFT code projects the states on free atoms' orbitals, made orthogonal by Löwdin's method, and our own script averages over energy, so counts and shares are approximate.", "A shell's centre is the mean energy of the middle 80% of its filled states, over all its element's atoms, and its marks are the means around their 10% and 90% points. Its count includes its share of the bonds, so a formally empty shell has one too.", "Energies are from the Fermi level, and states are counted down to −12 eV, or −17 for S 3p. A shell may have gaps between its marks, so its centre is a mean and needn't be a level. Weight in a distant band can pull a mark far out, and the centre too.", "Densities of states are of both spins, and are converged to about 5%, except beside narrow peaks and in dips. Those at the Fermi level are averaged over about 0.1 eV, so beside a steep edge they take in its tail.", "The rest of the states lies in shells that aren't named, such as most elements' outer s, or in no orbital, as between the atoms. Most metals' empty p shells aren't projected on, so their neighbours' counts and shares take in part of that weight.", "The remaining notes are on the crystal's structure and ground state.", "Without a U, r²SCAN can turn an insulating sulfide or selenide with moments into a metal, as r²SCAN did GaV₄S₈ in our tests, though most such metals had no gap in HSE06 either.", "r²SCAN can give a metal moments that are too large, or that the real one lacks, and can choose the wrong order."], "values": {"filled_shells": {"Co 3d": {"electrons_per_atom": 7.8, "centre_eV": -2.05, "lower_mark_eV": -4.7, "upper_mark_eV": -1.0}, "Ru 4d": {"electrons_per_atom": 7.1, "centre_eV": -2.88, "lower_mark_eV": -6.5, "upper_mark_eV": -1.4}, "S 3p": {"electrons_per_atom": 4.2, "centre_eV": -5.37, "lower_mark_eV": -8.5, "upper_mark_eV": -2.3}}, "states_at_the_fermi_level_per_eV_per_atom": 0.18, "mean_states_per_eV_per_atom_in_ranges_from_the_fermi_level": {"−1.5 to 0 eV": 0.48, "−0.3 to 0 eV": 0.18, "0 to 0.3 eV": 0.21, "0 to 1.5 eV": 0.26}, "shares_at_the_fermi_level_percent": {"Co 3d": 40, "S 3p": 39, "Ru 4d": 14, "the rest": 8}, "states_at_the_fermi_level_per_eV_per_atom_of_its_element": {"Co 3d": 0.43, "Ru 4d": 0.15, "S 3p": 0.11}}, "structure": {"cell": {"a": 5.559, "b": 5.601, "c": 5.617, "beta": 90.64}, "sites": [["Co", "2a", 0, 0, 0], ["Ru", "2d", 0.5, 0, 0.5], ["S", "4e", 0.1077, 0.1111, 0.6082], ["S", "4e", 0.3866, 0.6097, 0.6098]], "relaxed_in": "r²SCAN", "starting_structure": "a calculated one from the Materials Project"}, "ground_state": {"method": "r²SCAN", "program": "our DFT code", "energy_above_hull_meV_per_atom": 15, "magnetic_order": "ferromagnetic"}, "notes_on_the_results": {"notes": ["Within 1.5 eV of the Fermi level the density of states, per eV and atom and averaged over about 0.1 eV, is highest (1.67) at −1.45 eV. It stays above half of that from −2.43 to −1.12 eV, which reaches beyond those 1.5 eV. Unaveraged, it is under 0.002, as in a gap or a very light band, from about −1.03 to −0.78 eV."]}, "run_times": {"this_property": ["Our DFT code, r²SCAN single point with density of states (12 atoms, 7×7×7 k-mesh, 12×12×12 k-mesh for the density of states, spin-polarised): 1.7 min on 16 vCPUs (AMD EPYC)."]}}